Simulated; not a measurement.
{"formula": "CaIn2O4", "space_group": "Cmcm", "property": "band gap", "method": {"name": "HSE06, without phonons or spin–orbit coupling, but for the values that name the coupling", "program": "dft", "known_error": "In our tests on 31 oxides and halides of Zn, Cd, Ga, In, Ge, Sn or Sb, HSE06's gap was nearly always narrower than the measured one, by 0.55 eV on average."}, "notes": ["Coordinates of k are in the reciprocal axes of the conventional cell."], "caution": "The crystal's structure or ground state is in some doubt; see the notes after the results.", "structure": {"cell": {"a": 3.201, "b": 10.573, "c": 10.459}, "sites": [["Ca", "4c", 0, 0.1118, 0.25], ["In", "8f", 0, 0.3659, 0.0725], ["O", "4a", 0, 0, 0], ["O", "4c", 0, 0.4568, 0.25], ["O", "8f", 0, 0.2727, 0.6125]], "relaxed_in": "r²SCAN", "starting_structure": "a guess, made by putting other elements into another crystal's structure, and relaxing or resizing it with learned potentials"}, "values": {"band_gap_eV": 3.18, "gap_type": "indirect", "valence_top_at": "zone-boundary point k = (0, 1, 0)", "conduction_bottom_at": "Γ", "least_direct_gap_eV": 3.33, "least_direct_gap_at": "Γ", "band_gap_with_spin_orbit_eV": 3.18}, "measured": ["Measured on CaIn2O4 (orthorhombic, Pnma): band gap 3.88 eV (powder, diffuse reflectance).", "Measured on CaIn2O4 (Pnma): band gap 3.2 eV (powder, approximate, RuO2-loaded photocatalyst)."], "ground_state": {"method": "r²SCAN", "program": "dft", "energy_above_hull_meV_per_atom": 14, "band_gap_eV": 2.36, "magnetic_order": "none"}, "notes_on_the_results": {"notes": ["Spin–orbit coupling doesn't change the gap in r²SCAN on this structure, and so is taken not to change HSE06's.", "The remaining notes are on the crystal's structure and ground state.", "The crystal lies 14 meV per atom above another structure of this formula, one built by analogy with a form of SrIn₂O₄, in space group Pnma."]}, "run_times": {"this_property": ["HSE06 single point with band energies (14 atoms, 96 k-points, bands at 1 k-point): 38 s on 16 vCPUs (AMD EPYC).", "r²SCAN+SOC single point with band energies (14 atoms, 80 k-points, with a search for the band edges over many further k-points): 12 s on 16 vCPUs (AMD EPYC).", "Together these used 13 vCPU-minutes.", "Of these, the runs added for a study of the band edges with spin–orbit coupling (methods run: r²SCAN+SOC) used 3.2 vCPU-minutes.", "A calculation may also rest on runs that weren't added for it."]}}